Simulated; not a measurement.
{"formula": "C12H20Cl2CuN4O12", "space_group": "P-1", "property": "relaxed structure and formation energy", "method": {"name": "r²SCAN+rVV10", "program": "dft", "known_error": "On molecular and organic crystals with hydrogen in our tests, none with a Hubbard U, it put 14 formation energies 0.1 eV per atom below their measured enthalpies, and made volumes 5% too small, on average. Its competing phases and elements may have used any of our builds. Put on one zero, their energies agreed within 0.13 meV per atom in nine of ten, but about one magnetic run in fifty ended in another state."}, "notes": ["The hull is built from a list of measured and predicted phases of these elements, in the same method. Most of those were relaxed by a learned potential and then loosely by DFT, which in a few left the potential's cell as it was.", "In our tests the cohesive energies of 22 transition metals missed by 0.4 eV per atom on average, and a compound carries its elements' errors in proportion.", "The formation energy leaves out zero-point energy, which matters with so much hydrogen.", "The cohesive energy is relative to free atoms, and not to free molecules.", "An organic compound can lie far above the hull and still keep, since its bonds change only over high barriers.", "The groups are judged by their atoms' distances, and leave out bonds to metals.", "A label such as N1 counts that element's sites, in the structure's order.", "The formation energy is relative to N₂ molecules, H₂ molecules, fcc Cu, graphite, O₂ molecules and Cl₂ molecules.", "Our list of phases has no other structure of this formula, so none was compared.", "r²SCAN binds monovalent Cu in oxides too weakly against divalent Cu and the metal, by about 0.1 eV for each Cu atom in our test against measurement. So it makes Cu₂O unstable against CuO and Cu, though the real one is stable.", "Without a U, the gap in r²SCAN+rVV10 of a compound with moments on an open d shell can be several times too narrow.", "r²SCAN+rVV10 can choose the wrong magnetic order, or give one to a crystal that really has none."], "caution": "Some of these results are doubtful; see the notes after them.", "values": {"formation_energy_eV_per_atom": -0.139, "energy_above_hull_meV_per_atom": 672, "cohesive_energy_eV_per_atom": 4.05, "band_gap_eV": 1.54, "gap_is_direct": false, "least_direct_gap_eV": 2.07, "density_g_per_cm3": 1.91, "volume_Å3_per_atom": 9.3, "magnetic_order": "ferromagnetic", "kind_of_order_is_decided_in_this_method": false, "net_moment_μB_per_formula_unit": 1.0, "covalent_groups_of_non_metals_per_formula_unit": {"C12H20N4O4": 1, "ClO4": 2}, "dimensions_of_bonding": 0, "is_polar": false, "nearest_neighbours_Å": {"H–C": 1.09, "N–C": 1.28, "N–O": 1.4, "O–Cl": 1.44, "N–Cu": 1.95}, "neighbours": {"N1 and N2": "1 C at 1.28 Å, 1 O at 1.40 to 1.41 Å (C–N–O 111 to 114°) and 1 Cu at 1.95 to 2.02 Å", "H1, H2, H3, H4, H5, H6, H7, H8, H9 and H10": "1 C at 1.09 to 1.10 Å", "Cu": "4 N (2 at 1.95 and 2 at 2.02 Å) and 2 O at 2.44 Å [CuN₄O₂ octahedron, uneven bonds; 4 more O at 2.89 to 2.93 Å]", "C1 and C5": "2 H at 1.09 to 1.10 Å (108° apart), 1 O at 1.42 Å and 1 C at 1.49 to 1.50 Å (O–C–C 113 to 115°)", "C2 and C3": "1 N at 1.28 Å and 2 C at 1.48 to 1.50 Å", "C4 and C6": "3 H at 1.09 to 1.10 Å and 1 C at 1.48 Å", "O1 and O6": "1 N at 1.40 to 1.41 Å and 1 C at 1.42 Å (N–O–C 111 to 112°)", "O2, O4 and O5": "1 Cl at 1.44 to 1.45 Å", "O3": "1 Cl at 1.46 Å and 1 Cu at 2.44 Å (Cl–O–Cu 135°)", "Cl": "4 O (1 at 1.44, 2 at 1.45 and 1 at 1.46 Å)"}, "lowest_mixture_of_other_formulas": [{"formula": "NH4HCO3", "space_group": "Pccn", "share_of_atoms": 0.392, "formation_energy_eV_per_atom": -0.965, "structure_is_from": "the Materials Project"}, {"formula": "NH4Cl", "space_group": "P-43m", "share_of_atoms": 0.235, "formation_energy_eV_per_atom": -0.706, "structure_is_from": "the Materials Project"}, {"formula": "CO2", "space_group": "Pa-3", "share_of_atoms": 0.147, "formation_energy_eV_per_atom": -1.384, "structure_is_from": "the Materials Project"}, {"formula": "C", "share_of_atoms": 0.147}, {"formula": "H2O", "space_group": "R-3", "share_of_atoms": 0.059, "formation_energy_eV_per_atom": -1.067, "structure_is_from": "the Materials Project"}, {"formula": "Cu", "share_of_atoms": 0.02}], "energy_above_that_mixture_meV_per_atom": 672}, "structure": {"cell": {"a": 6.904, "b": 8.054, "c": 9.38, "alpha": 89.57, "beta": 71.03, "gamma": 74.75}, "sites": [["N", "2i", 0.1593, 0.1661, 0.0321], ["N", "2i", 0.2564, 0.8724, 0.8381], ["H", "2i", 0.0279, 0.1557, 0.3197], ["H", "2i", 0.1166, 0.6239, 0.6446], ["H", "2i", 0.2243, 0.4732, 0.9353], ["H", "2i", 0.402, 0.3892, 0.0332], ["H", "2i", 0.3715, 0.9392, 0.1981], ["H", "2i", 0.4451, 0.0963, 0.7015], ["H", "2i", 0.4206, 0.7042, 0.4887], ["H", "2i", 0.4332, 0.1914, 0.4324], ["H", "2i", 0.4414, 0.4031, 0.3931], ["H", "2i", 0.5003, 0.3723, 0.832], ["Cu", "1a", 0, 0, 0], ["C", "2i", 0.0718, 0.7389, 0.7211], ["C", "2i", 0.2696, 0.7844, 0.7206], ["C", "2i", 0.3176, 0.2, 0.9312], ["C", "2i", 0.3648, 0.3693, 0.931], ["C", "2i", 0.4662, 0.0628, 0.8101], ["C", "2i", 0.465, 0.7224, 0.5877], ["O", "2i", 0.0421, 0.309, 0.137], ["O", "2i", 0.1284, 0.341, 0.708], ["O", "2i", 0.1152, 0.8223, 0.1845], ["O", "2i", 0.1244, 0.1028, 0.5639], ["O", "2i", 0.1639, 0.6419, 0.3766], ["O", "2i", 0.4528, 0.8923, 0.8396], ["Cl", "2i", 0.0053, 0.7544, 0.3236]], "relaxed_in": "r²SCAN+rVV10", "before_relaxation": {"source": "a measured one from the Crystallography Open Database", "space_group": "P-1", "cell": {"a": 6.999, "b": 8.252, "c": 9.423, "alpha": 89.33, "beta": 71.53, "gamma": 74.89}, "sites": [["N", "2i", 0.1494, 0.1689, 0.0319], ["N", "2i", 0.2561, 0.8785, 0.8401], ["H", "2i", 0.0114, 0.1616, 0.3058], ["H", "2i", 0.1229, 0.647, 0.6448], ["H", "2i", 0.2359, 0.4594, 0.9368], ["H", "2i", 0.3884, 0.3858, 0.0316], ["H", "2i", 0.3992, 0.9221, 0.1983], ["H", "2i", 0.4269, 0.0976, 0.7217], ["H", "2i", 0.4394, 0.7082, 0.5069], ["H", "2i", 0.4401, 0.2014, 0.414], ["H", "2i", 0.451, 0.3898, 0.3797], ["H", "2i", 0.4781, 0.3697, 0.8521], ["Cu", "1a", 0, 0, 0], ["C", "2i", 0.082, 0.7406, 0.7225], ["C", "2i", 0.2755, 0.7867, 0.7263], ["C", "2i", 0.3079, 0.2029, 0.9373], ["C", "2i", 0.3568, 0.3688, 0.9397], ["C", "2i", 0.4565, 0.0714, 0.8166], ["C", "2i", 0.4728, 0.7202, 0.599], ["O", "2i", 0.0299, 0.3087, 0.1361], ["O", "2i", 0.107, 0.3434, 0.71], ["O", "2i", 0.1151, 0.8275, 0.1834], ["O", "2i", 0.1168, 0.1083, 0.5684], ["O", "2i", 0.1777, 0.6555, 0.373], ["O", "2i", 0.4476, 0.9022, 0.8462], ["Cl", "2i", 0.0161, 0.7567, 0.321]]}}, "measured": ["Measured at 133 K: a = 6.999 Å, b = 8.252 Å, c = 9.423 Å, α = 89.33°, β = 71.53° and γ = 74.89° (Inorganic Chemistry, 2009; COD 4303443). The relaxed volume is 4.6% smaller. In the measured cell, the relaxed fractional coordinates put every atom but H within 0.17 Å of its measured place, and every H within 0.26 Å. A measured place of H is often rough, above all where it was found with X-rays, which hardly see H and put it too near the atom that it is bonded to."], "notes_on_the_results": {"notes": ["DFT reaches this structure both by itself and after a learned potential has taken the relaxation's first steps. No distortion of lower symmetry was looked for, except any that an order of spins or orbitals brings, so the crystal may be unstable against one.", "The lowest orders that were compared lie within 1 meV per magnetic atom of each other, so in this method the crystal would order only below about 10 K, if at all, unless other pairs of spins couple more strongly.", "The strongest bonds, judged by their lengths, form separate CuC₁₂O₁₂N₄H₂₀Cl₂ groups, and the shortest contact between those is H–O at 2.25 Å. Between atoms other than H it is O–O at 2.94 Å.", "The magnetic order is undecided, since the lowest states are too close to rank with confidence.", "The band gap runs from the top of the valence bands at the zone-boundary point k = (0, 0.5, −0.5) in the majority spin to the bottom of the conduction bands at the zone-boundary point k = (0.5, 0, 0) in the other. The least direct gap within one spin lies at the zone-boundary point k = (0.5, 0.5, 0). Here k is in the reciprocal axes of the conventional cell."]}, "run_times": {"relaxation_and_ground_state": ["The learned potential PET-MAD, first guess at the structure, which DFT may not use (51 atoms): 31 s on 4 vCPUs (AMD EPYC).", "r²SCAN+rVV10 single point, 17 runs: from 4 s (51 atoms, 12 k-points, light settings) to 19 s (102 atoms, 9 k-points, spin-polarised, light settings) on 16 vCPUs, summing to 3.5 min.", "r²SCAN+rVV10 relaxation, 5 runs (spin-polarised): from 47 s (51 atoms, 12 k-points, 11 steps) to 84 s (51 atoms, 18 k-points, 18 steps) on 16 vCPUs (Intel Xeon), summing to 5.0 min.", "r²SCAN+rVV10 single point with band energies, 2 runs (51 atoms, 96 k-points, spin-polarised): 43 s (bands at 96 k-points) and 91 s (bands at 108 k-points) on 16 vCPUs.", "Together these used 2.9 vCPU-hours."]}}